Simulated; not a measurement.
{"material": "amorphous SiO₂/largely crystalline HfO₂ with an oxide layer of Nb, at 3.6×10¹⁴ cations/cm²", "family": "thinner and thicker dipole layers between amorphous silica and largely crystalline hafnia", "design": {"dopant": "Nb", "codopant": null, "share": 50, "cations": 4}, "added_cations_1e14_per_cm2": {"Nb": 3.63}, "method": "Learned potentials made this structure. NEP89 quenched the two films, and PET-MAD relaxed them, and then, with every mass set to 25 u, melted the middle of the stack at 5000 K, held it at 3200 K for 4.5 ps, cooled it to 1400 K in 9 ps and then to 100 K, and relaxed it. r²SCAN at 500 eV (PAW, Γ point, dipole correction) then relaxed it for up to 12 steps, towards 0.12 eV/Å. Atoms tagged 0 stayed where the potentials put them, and those tagged 2 moved as one body. The undoped stacks' and crystalline oxides' values were calculated beforehand in the DFT code, with the same PAW files. A threshold shift is the vacuum step of a blank, which is the same stack with a layer of HfO₂, less this stack's. The blank's layer has as many cations as this one. What HSE06 adds to the blank is taken from a blank with eight. No cell was tested for whether bonds still join the silica to the hafnia.", "check_against_measurements": "At this dose the method failed its check. With La, Al and Y, mean shifts from the blank were 0.165 V off, where predicting no shift gives 0.166, though the three came out in the measured order. From the stack with no layer, which wasn't the check's zero, they were 0.05 V off. The measured values were interpolated or scaled from other doses, and the other elements and quantities are unchecked at this one. No measured shift was compared for Nb.", "limits": "There is no silicon channel, gate metal or fixed charge, and the layer was put at the interface by hand. The potentials have no explicit long-range electrostatics. PET-MAD's energies favour large dipoles more than r²SCAN's do, so it probably exaggerates differences between layers. The slab's free faces can set its gap. The melt's height is fixed by an assumed volume for each oxide, which the added thickness mostly repeats.", "note": "This is one small glass. Its step scatters from glass to glass by 0.6 to 1.2 V, depending on the layer, so only the mean of many is a prediction. A state's shares are as the DFT code divides it among the atoms, and another division would give other shares.", "zero_of_the_shifts": "The blank only adds HfO₂ to HfO₂, which should shift nothing, yet its vacuum step lies 0.21 ± 0.05 V from that of the stack with no layer, for an unknown cause. So the zero of these shifts is unsure by about that much, and those from the blank were mostly more negative than the measured ones.", "threshold_shift_of_all_cells_V": {"mean": -0.245, "standard_error": 0.067, "cells": 128, "mean_from_the_stack_with_no_layer": -0.032}, "r2SCAN": {"vacuum_step_hafnia_less_silica_eV": -3.0, "slab_gap_eV": 2.466, "highest_filled_state_shares": {"O": 0.96, "Si": 0.03, "Hf": 0.01, "Nb": 0.0}, "lowest_empty_state_shares": {"O": 0.32, "Si": 0.0, "Hf": 0.05, "Nb": 0.63}, "threshold_shift_V": 2.315, "largest_force_left_eV_per_angstrom": 0.084, "dopants": {"Nb": {"effective_coordination_number": 4.8, "oxygen_bond_angstrom": 1.936, "share_of_its_oxygens_on_Si": 0.18, "share_of_its_oxygens_on_Hf": 0.76}}, "Si_O_Si_bridges": 41, "oxygens_on_one_Si": 14, "O_O_bonds": 0}, "structure_from_the_learned_potentials": {"cell_angstrom": [10.5, 10.5, 28.0], "elements": "O O O Si O Si Si Si O O O O O O Si O Si Si O O O O O O Si O Si O O Si Si Si O Si O O O Si Si O O O O O O O O Si O O O Si O Si O O O O O O Si O Si O Si O Si O Si O Si O O O O O O O Hf O O O O O O Hf Hf Hf O Hf O Hf O O Hf O O O O O O O O O O Hf O O Hf O O O O Hf O Hf Hf O O O O Hf O Hf O O Hf O O O Hf Hf O O Hf Hf Hf Hf O Hf Hf O O Hf O O O Nb O Nb Nb O O Nb O O O O", "tags": "10100011111111100111100011000101010111110011101110101110000000100111000011211211212212221111122212121121122211221111222221211221111121222221222111111111111111", "positions_angstrom": [[5.272, 7.748, 11.341], [4.009, 0.845, 5.677], [7.162, 3.663, 11.938], [4.506, 9.771, 5.792], [3.148, 3.468, 6.144], [2.521, 4.906, 6.741], [2.804, 4.964, 9.612], [8.803, 3.013, 9.119], [4.792, 10.181, 12.266], [9.881, 6.13, 11.629], [7.581, 2.097, 14.052], [5.513, 7.486, 15.518], [1.34, 5.487, 10.001], [10.467, 6.59, 14.146], [3.362, 3.212, 14.092], [4.399, 2.02, 8.037], [7.486, 9.611, 5.984], [3.964, 2.392, 9.593], [9.531, 4.151, 13.479], [3.636, 1.109, 10.506], [7.302, 9.195, 12.002], [7.993, 0.663, 5.842], [10.472, 0.589, 6.227], [8.596, 8.468, 5.569], [5.804, 9.276, 11.357], [6.442, 5.537, 10.297], [9.773, 7.464, 6.125], [3.448, 8.718, 5.081], [9.188, 4.302, 8.254], [3.642, 0.832, 12.106], [3.411, 1.947, 6.74], [9.454, 5.802, 13.165], [0.634, 7.739, 5.236], [0.808, 6.641, 10.997], [2.069, 1.305, 7.398], [8.321, 0.874, 11.259], [10.062, 9.747, 12.248], [1.94, 9.272, 15.553], [8.664, 9.824, 11.355], [7.223, 3.162, 9.354], [2.666, 6.396, 6.033], [0.243, 10.16, 8.622], [8.889, 9.009, 9.952], [2.653, 3.351, 9.702], [1.831, 6.93, 12.208], [9.349, 5.873, 6.052], [5.841, 9.775, 9.787], [0.644, 0.139, 13.081], [0.706, 7.958, 10.077], [8.902, 1.745, 8.12], [5.01, 3.279, 10.426], [9.834, 4.478, 6.766], [3.89, 5.882, 10.376], [6.464, 3.938, 10.532], [9.622, 3.035, 10.496], [1.863, 9.152, 6.921], [10.144, 7.732, 7.702], [6.03, 9.548, 5.211], [9.42, 3.087, 5.961], [0.948, 4.583, 6.915], [9.185, 1.55, 6.52], [3.348, 5.159, 8.098], [5.298, 6.651, 10.148], [7.209, 9.273, 7.546], [2.166, 7.961, 5.807], [4.066, 3.8, 15.445], [10.208, 8.69, 9.051], [7.972, 6.444, 13.492], [1.078, 0.036, 7.282], [4.611, 9.432, 7.39], [5.838, 8.989, 8.344], [5.655, 7.423, 8.733], [8.96, 8.812, 18.488], [6.082, 7.592, 19.055], [1.678, 4.219, 22.867], [0.888, 9.92, 14.513], [2.135, 2.244, 14.687], [4.117, 0.71, 22.917], [9.859, 7.651, 17.235], [9.252, 2.81, 16.061], [1.713, 2.473, 20.91], [2.958, 0.534, 19.029], [1.677, 0.719, 22.863], [6.93, 7.714, 22.868], [5.702, 0.73, 19.236], [5.554, 4.214, 21.394], [0.306, 4.216, 21.391], [8.223, 5.962, 22.491], [0.533, 0.739, 19.26], [9.876, 4.345, 17.469], [8.994, 6.189, 18.329], [7.197, 5.683, 18.868], [8.18, 0.866, 18.44], [4.12, 4.212, 22.918], [5.554, 0.712, 21.395], [9.367, 0.715, 22.919], [0.906, 2.847, 17.088], [1.715, 9.464, 20.909], [2.498, 7.826, 15.099], [9.37, 4.214, 22.917], [3.788, 2.233, 17.556], [0.684, 5.984, 17.2], [9.686, 2.467, 21.101], [3.556, 8.752, 18.104], [6.317, 2.816, 16.892], [8.221, 9.462, 22.493], [9.691, 9.467, 21.104], [4.438, 2.462, 21.104], [7.26, 9.671, 18.783], [0.947, 9.042, 16.897], [6.964, 5.965, 20.908], [9.689, 5.965, 21.098], [0.864, 7.684, 19.246], [4.283, 0.265, 17.567], [3.604, 6.198, 17.566], [8.744, 2.539, 12.208], [8.22, 2.464, 22.494], [4.439, 9.461, 21.101], [6.966, 9.459, 20.91], [6.929, 4.216, 22.864], [1.679, 7.713, 22.861], [7.02, 2.352, 18.798], [1.715, 5.961, 20.905], [1.918, 6.232, 14.015], [0.546, 4.266, 19.244], [4.44, 5.962, 21.101], [0.303, 0.718, 21.394], [6.386, 4.684, 14.645], [8.312, 7.681, 16.001], [8.326, 3.873, 18.711], [1.573, 9.588, 18.827], [1.977, 2.391, 18.722], [9.371, 7.712, 22.914], [5.907, 9.485, 17.254], [0.306, 7.713, 21.389], [5.558, 7.712, 21.394], [2.97, 5.961, 22.49], [2.969, 2.464, 22.492], [4.119, 7.711, 22.918], [4.502, 4.141, 17.336], [2.971, 9.461, 22.492], [6.963, 2.463, 20.911], [6.926, 0.713, 22.864], [1.889, 5.862, 18.777], [4.037, 2.116, 13.065], [3.037, 4.17, 18.834], [6.075, 5.792, 17.194], [4.958, 7.602, 17.338], [1.004, 4.585, 15.15], [7.152, 6.424, 15.179], [0.426, 2.927, 14.953], [2.119, 0.321, 12.429], [8.394, 5.067, 16.033], [7.431, 3.308, 15.348], [2.849, 4.544, 13.341], [5.762, 4.154, 19.231], [3.103, 10.3, 16.016], [10.414, 1.618, 13.38]]}, "structure_after_r2SCAN": {"cell_angstrom": [10.5, 10.5, 28.0], "elements": "O O O Si O Si Si Si O O O O O O Si O Si Si O O O O O O Si O Si O O Si Si Si O Si O O O Si Si O O O O O O O O Si O O O Si O Si O O O O O O Si O Si O Si O Si O Si O Si O O O O O O O Hf O O O O O O Hf Hf Hf O Hf O Hf O O Hf O O O O O O O O O O Hf O O Hf O O O O Hf O Hf Hf O O O O Hf O Hf O O Hf O O O Hf Hf O O Hf Hf Hf Hf O Hf Hf O O Hf O O O Nb O Nb Nb O O Nb O O O O", "tags": "10100011111111100111100011000101010111110011101110101110000000100111000011211211212212221111122212121121122211221111222221211221111121222221222111111111111111", "positions_angstrom": [[5.335, 7.658, 11.334], [4.009, 0.845, 5.677], [7.217, 3.576, 11.929], [4.506, 9.771, 5.792], [3.148, 3.468, 6.144], [2.521, 4.906, 6.741], [2.812, 4.931, 9.604], [8.813, 3.008, 9.101], [4.799, 10.053, 12.241], [9.884, 6.042, 11.638], [7.642, 1.805, 13.957], [5.444, 7.038, 15.492], [1.336, 5.438, 9.975], [10.468, 6.366, 14.2], [3.416, 2.995, 14.042], [4.399, 2.02, 8.037], [7.486, 9.611, 5.984], [3.972, 2.339, 9.596], [9.63, 3.954, 13.409], [3.618, 1.017, 10.451], [7.328, 9.123, 12.007], [7.993, 0.663, 5.842], [10.472, 0.589, 6.227], [8.596, 8.468, 5.569], [5.84, 9.188, 11.341], [6.436, 5.458, 10.273], [9.773, 7.464, 6.125], [3.448, 8.718, 5.081], [9.188, 4.302, 8.254], [3.65, 0.678, 12.031], [3.411, 1.947, 6.74], [9.49, 5.607, 13.151], [0.634, 7.739, 5.236], [0.793, 6.577, 10.972], [2.069, 1.305, 7.398], [8.403, 0.76, 11.184], [10.079, 9.554, 12.203], [1.895, 8.977, 15.508], [8.686, 9.7, 11.317], [7.238, 3.12, 9.36], [2.666, 6.396, 6.033], [0.243, 10.16, 8.622], [8.881, 8.905, 9.913], [2.683, 3.322, 9.725], [1.804, 6.789, 12.217], [9.349, 5.873, 6.052], [5.872, 9.745, 9.8], [0.676, -0.074, 13.017], [0.714, 7.917, 10.081], [8.902, 1.745, 8.12], [5.033, 3.172, 10.469], [9.834, 4.478, 6.766], [3.894, 5.847, 10.373], [6.469, 3.868, 10.544], [9.662, 2.998, 10.464], [1.863, 9.152, 6.921], [10.144, 7.732, 7.702], [6.03, 9.548, 5.211], [9.42, 3.087, 5.961], [0.948, 4.583, 6.915], [9.185, 1.55, 6.52], [3.348, 5.159, 8.098], [5.313, 6.595, 10.116], [7.209, 9.273, 7.546], [2.166, 7.961, 5.807], [4.116, 3.469, 15.438], [10.231, 8.67, 9.038], [7.976, 6.148, 13.491], [1.078, 0.036, 7.282], [4.611, 9.432, 7.39], [5.838, 8.989, 8.344], [5.655, 7.423, 8.733], [9.013, 8.358, 18.46], [6.097, 7.133, 19.025], [1.737, 3.745, 22.809], [0.906, 9.684, 14.449], [2.187, 2.0, 14.579], [4.176, 0.236, 22.859], [9.848, 7.201, 17.151], [9.305, 2.455, 15.969], [1.772, 1.998, 20.853], [2.98, 0.092, 18.986], [1.736, 0.244, 22.806], [6.988, 7.239, 22.81], [5.749, 0.268, 19.197], [5.613, 3.739, 21.336], [0.365, 3.741, 21.334], [8.282, 5.488, 22.434], [0.563, 0.287, 19.203], [9.899, 3.914, 17.429], [9.022, 5.747, 18.297], [7.225, 5.228, 18.806], [8.196, 0.4, 18.327], [4.178, 3.738, 22.86], [5.613, 0.237, 21.337], [9.426, 0.24, 22.862], [0.951, 2.472, 17.009], [1.774, 8.989, 20.852], [2.527, 7.56, 15.066], [9.429, 3.74, 22.86], [3.81, 1.808, 17.517], [0.697, 5.553, 17.161], [9.745, 1.992, 21.044], [3.552, 8.324, 18.037], [6.344, 2.359, 16.851], [8.28, 8.987, 22.435], [9.75, 8.993, 21.046], [4.496, 1.987, 21.046], [7.302, 9.204, 18.706], [0.897, 8.647, 16.823], [7.023, 5.49, 20.851], [9.748, 5.49, 21.04], [0.914, 7.232, 19.198], [4.307, -0.15, 17.53], [3.614, 5.762, 17.564], [8.79, 2.421, 12.125], [8.278, 1.989, 22.437], [4.498, 8.986, 21.044], [7.024, 8.984, 20.853], [6.988, 3.742, 22.807], [1.738, 7.238, 22.803], [7.062, 1.888, 18.729], [1.774, 5.486, 20.848], [1.933, 6.003, 13.972], [0.572, 3.801, 19.196], [4.498, 5.487, 21.044], [0.362, 0.243, 21.336], [6.409, 4.288, 14.59], [8.219, 7.279, 16.04], [8.351, 3.418, 18.66], [1.596, 9.136, 18.752], [1.999, 1.951, 18.648], [9.43, 7.238, 22.856], [5.912, 9.028, 17.214], [0.365, 7.239, 21.332], [5.616, 7.237, 21.337], [3.029, 5.487, 22.432], [3.028, 1.989, 22.435], [4.178, 7.237, 22.86], [4.526, 3.713, 17.33], [3.03, 8.986, 22.434], [7.022, 1.988, 20.854], [6.985, 0.238, 22.807], [1.902, 5.412, 18.725], [4.083, 1.939, 12.994], [3.058, 3.721, 18.815], [6.087, 5.356, 17.155], [4.96, 7.168, 17.31], [1.059, 4.31, 15.076], [7.116, 6.018, 15.142], [0.477, 2.659, 14.855], [2.143, 0.128, 12.369], [8.39, 4.672, 15.994], [7.458, 2.918, 15.316], [2.958, 4.37, 13.343], [5.802, 3.69, 19.186], [3.031, 9.992, 16.049], [10.452, 1.409, 13.29]]}, "run_times": ["melt and quench of 2 cells with the learned potential PET-MAD, 64 runs (158 atoms): 1,985 to 5,702 s each on 4 vCPUs (AMD EPYC, Intel Xeon).", "r²SCAN relaxation, 128 runs (158 atoms): 85 to 743 s each on 16 vCPUs (AMD EPYC, Intel Xeon).", "HSE06 single point, 4 runs (158 atoms): 402 to 542 s each on 16 vCPUs (AMD EPYC)."]}